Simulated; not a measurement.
{"formula": "Cu2InAlSe4", "space_group": "I-42m", "property": "point defect", "of": {"defect": "In on Al's site"}, "method": {"name": "HSE06 supercell at one k-point, with the atoms held where r²SCAN left them after a search in PBEsol, and corrected for its size", "program": "VASP 6.6.1, with our DFT code for the band gap and the permittivities, and pydefect 0.10.1 for the correction"}, "notes": ["Charges from +2 to −2 were calculated, in a supercell of 48 atoms whose images lie 10.6 Å apart. There, at one mean-value k-point, away from Γ, VASP relaxed 15 defect structures with PBEsol, and then, with r²SCAN, the best at each charge that the defect held. A relaxation stops, often at its first step in the second functional, once it is predicted to gain under 4 meV more in the first or 8 meV in the second, and that gain is counted. One that runs out of steps may have up to 50 meV left. The size correction (after Kumagai and Oba) uses a static permittivity of 9.9 to 10.8 by axis, from our DFT code's perturbation theory with r²SCAN. That functional gives this crystal a direct gap of only 0.43 eV, so the permittivity is a rough one, from a coarse k-mesh that avoids the points of high symmetry.", "VASP then ran HSE06 on one of the defect's structures and on the perfect cell, with the atoms held. Those are the states that were stable in r²SCAN or might become so, and the hybrid hasn't tested any other charge. The valence-band top is the perfect cell's highest level, moved by r²SCAN's step from its k-point to the true top, and the gap of 1.2 eV is HSE06's by our DFT code.", "An electron that might trap itself beside it wasn't sought. Only the nearest neighbours are listed, so longer bonds may be left out.", "The remaining notes are on the crystal's structure and ground state.", "r²SCAN puts Cu's and Ag's filled d levels too high, so such a compound's gap is typically 0.6 to 1.1 eV too narrow, and can close."], "caution": "Some of these results are doubtful; see the notes after them.", "structure": {"cell": {"a": 5.694, "c": 11.354}, "sites": [["Cu", "4d", 0, 0.5, 0.25], ["In", "2a", 0, 0, 0], ["Al", "2b", 0, 0, 0.5], ["Se", "8i", 0.2341, 0.2341, 0.3673]], "relaxed_in": "r²SCAN", "starting_structure": "a calculated one from the Alexandria database"}, "values": {"host_band_gap_eV": 1.18, "stable_charges": [0], "transition_levels": []}, "ground_state": {"method": "r²SCAN", "program": "our DFT code", "energy_above_hull_meV_per_atom": 5, "magnetic_order": "none"}, "notes_on_the_results": {"notes": ["The defect is neutral at every Fermi level, with no level found in the gap. No positive state was found to be stable in the gap. No negative state was found to be stable in the gap.", "Counting from the valence-band top, the study from r²SCAN's energies, in the same gap, has no level in the gap.", "At a charge of 0, it has 4 Se at 2.60 Å, where Al had 4 Se at 2.41 Å.", "Another form of this crystal is 1 meV per atom lower, so this one may be unstable to a distortion that this supercell can't hold."], "on_the_method": {"known_error": "This sort of defect wasn't checked systematically, but donors' levels deeper than 0.1 eV were 0.3 eV from measured ones on average, and anion vacancies' 0.5 eV."}}, "run_times": {"this_property": ["Our DFT code, r²SCAN single point (8 atoms, 75 k-points): 9 s on 4 vCPUs (Intel Xeon).", "Our DFT code, HSE06 single point with band energies (8 atoms, 75 k-points, bands at 1 k-point): 45 s on 16 vCPUs (Intel Xeon).", "Our DFT code, r²SCAN single point with band energies (8 atoms, 5×5×5 k-mesh, bands at 4 k-points): 9 s on 4 vCPUs (Intel Xeon).", "Our DFT code, r²SCAN DFPT permittivity and Born charges with their ground state (8 atoms, 75 k-points): 17 min on 4 vCPUs (Intel Xeon).", "Our DFT code, r²SCAN DFPT Γ-point phonons with their ground state (8 atoms, 75 k-points): 16 min on 16 vCPUs (Intel Xeon).", "pydefect, finite-size charge corrections, 12 runs: 2 to 3 s each on 4 vCPUs, summing to 27 s.", "Its runs, timed or not, include those on the perfect crystal, and the semilocal search for the defect's structures."]}}